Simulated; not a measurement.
{"formula": "Sr2Rh4IrSn3", "space_group": "P-4m2", "property": "orbital make-up of the electronic states", "method": {"name": "r²SCAN, with Löwdin's projections of the states", "program": "our DFT code", "known_error": "In our tests on 61 crystals, our DFT code and VASP agreed within 0.05 eV on a centre and 1 point on a share nine times in ten, but another choice of orbitals often changes a share by 10 to 60% of itself, and typically moves a centre by 0.1 eV, or by 0.3 for an early metal's d and 0.7 for a metal's p."}, "notes": ["Our DFT code projects the states on free atoms' orbitals, made orthogonal by Löwdin's method, and our own script averages over energy, so counts and shares are approximate.", "A shell's centre is the mean energy of the middle 80% of its filled states, over all its element's atoms, and its marks are the means around their 10% and 90% points. Its count includes its share of the bonds, so a formally empty shell has one too.", "Energies are from the Fermi level, and states are counted down to −12 eV, or −17 for Sn 5s and Sn 5p. A shell may have gaps between its marks, so its centre is a mean and needn't be a level. Weight in a distant band can pull a mark far out, and the centre too.", "Densities of states are of both spins, and are converged to about 5%, except beside narrow peaks and in dips. Those at the Fermi level are averaged over about 0.1 eV, so beside a steep edge they take in its tail.", "The rest of the states lies in shells that aren't named, such as most elements' outer s, or in no orbital, as between the atoms. Most metals' empty p shells aren't projected on, so their neighbours' counts and shares take in part of that weight.", "The empty d shell of Sr is projected on for the shares, and not for the counts.", "The d shell of Sr is wide enough to take in part of the neighbours' states, so its weight at the Fermi level can be too high.", "These states are calculated without spin–orbit coupling, which would split Ir 5d and Sn 5p."], "values": {"filled_shells": {"Rh 4d": {"electrons_per_atom": 8.5, "centre_eV": -2.43, "lower_mark_eV": -4.1, "upper_mark_eV": -0.9}, "Ir 5d": {"electrons_per_atom": 8.1, "centre_eV": -2.6, "lower_mark_eV": -4.3, "upper_mark_eV": -0.4}, "Sn 5s": {"electrons_per_atom": 1.5, "centre_eV": -7.87, "lower_mark_eV": -8.8, "upper_mark_eV": -3.6}, "Sn 5p": {"electrons_per_atom": 2.8, "centre_eV": -3.04, "lower_mark_eV": -4.7, "upper_mark_eV": -0.7}}, "states_at_the_fermi_level_per_eV_per_atom": 0.61, "mean_states_per_eV_per_atom_in_ranges_from_the_fermi_level": {"−1.5 to 0 eV": 0.87, "−0.3 to 0 eV": 0.72, "0 to 0.3 eV": 0.52, "0 to 1.5 eV": 0.58}, "shares_at_the_fermi_level_percent": {"Rh 4d": 38, "Ir 5d": 26, "Sn 5p": 15, "Sr 4d": 11, "Sn 5s": 3, "the rest": 8}, "states_at_the_fermi_level_per_eV_per_atom_of_its_element": {"Sr 4d": 0.34, "Rh 4d": 0.57, "Ir 5d": 1.55, "Sn 5s": 0.065, "Sn 5p": 0.3}}, "structure": {"cell": {"a": 4.45, "c": 10.748}, "sites": [["Sr", "2g", 0, 0.5, 0.2532], ["Rh", "1a", 0, 0, 0], ["Rh", "1b", 0.5, 0.5, 0], ["Rh", "2g", 0, 0.5, 0.6238], ["Ir", "1c", 0.5, 0.5, 0.5], ["Sn", "1d", 0, 0, 0.5], ["Sn", "2g", 0, 0.5, 0.8709]], "relaxed_in": "r²SCAN", "starting_structure": "a calculated one from the Alexandria database"}, "ground_state": {"method": "r²SCAN", "program": "our DFT code", "energy_above_hull_meV_per_atom": 67, "magnetic_order": "none"}, "notes_on_the_results": {"notes": ["Within 1.5 eV of the Fermi level the density of states, per eV and atom and averaged over about 0.1 eV, is highest (1.31) at −1.45 eV. Within 1.5 eV of the Fermi level it is lowest (0.34) at +0.35 eV."]}, "run_times": {"this_property": ["Our DFT code, r²SCAN single point with density of states, 2 runs (10 atoms, 256 k-points, 1,350-point k-mesh for the density of states): 40 to 62 s each on 16 vCPUs.", "Of these, the runs added for the analysis of the shells (methods run: r²SCAN) used 11 vCPU-minutes.", "Of these, the runs added for the analysis of the Fermi level (methods run: r²SCAN) used 17 vCPU-minutes.", "A calculation may also rest on runs that weren't added for it."]}}